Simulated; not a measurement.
{"formula": "TbPO4", "space_group": "I4_1/amd", "property": "the optical frequencies, with the atoms that move in each", "method": {"name": "lattice dynamics at Γ, starting from the crystal as relaxed in optB88-vdW", "program": "VASP 6.6.1", "run_in": "optB88-vdW", "as_run": ["VASP calculated the vibrations at Γ from displacements in optB88-vdW, for the relaxed crystal."], "in_general": "The harmonic frequencies at the zone centre of the primitive cell are calculated in the ground state's own method and magnetic order, for a metal or an insulator. They leave out the longitudinal shift, anharmonicity and the rest of the zone, so they can't show that a crystal is stable. Against 15 or more crystals' measurements, r²SCAN's and HSE06's highest frequency was typically 2 or 3% off, more if soft. Our DFT code gives the force constants, or VASP the forces on displaced atoms, from which our own scripts take them. The scripts impose the crystal's symmetry and the acoustic sum rule, and find the modes.", "caveats": ["Our PAW files hold the 4f electrons of Tb in the core, as those of a trivalent ion, so its 4f moments and levels are left out unless a method treats that shell by name."]}, "notes": ["VASP calculated the vibrations at Γ from displacements in optB88-vdW, for the relaxed crystal."], "values": {"lowest_optical_vibration_at_Γ_in_cm⁻¹": 105, "highest_vibration_at_Γ_without_the_longitudinal_shift_in_cm⁻¹": 1015}, "structure": {"origin_choice": 2, "cell": {"a": 6.943, "c": 6.089}, "sites": [["Tb", "4a", 0, 0.75, 0.125], ["P", "4b", 0, 0.25, 0.375], ["O", "16h", 0, 0.0751, 0.2159]], "relaxed_in": "optB88-vdW", "starting_structure": "a measured one from the Crystallography Open Database"}, "notes_on_the_results": {"notes": ["Optical vibrations at Γ in cm⁻¹, each with the element that has the largest share of its kinetic energy: 105 (100% O), 128 (×2, 68% Tb), 141 (93% Tb), 179 (×2, 68% O), 196 (×2, 50% O), 219 (100% O), 264 (54% O), 293 (×2, 73% O), 295 (66% O), 311 (100% O), 325 (×2, 95% O), 395 (100% O), 467 (100% O), 494 (×2, 71% O), 535 (100% O), 549 (×2, 78% O), 607 (65% O), 628 (70% O), 944 (100% O), 949 (×2, 59% O), 956 (100% O), 975 (×2, 59% O), 1014 (55% O), 1015 (60% O). In a polar crystal these are the transverse frequencies.", "Each element's frequency in cm⁻¹, if one of its atoms moved in every primitive cell, all in step, with the other atoms held, as a root mean square over sites and directions: Tb 155, P 705 and O 572. The root mean square of all the frequencies at Γ, with the three acoustic ones as zero, is 552 cm⁻¹."]}, "run_times": {"this_calculation": ["VASP, optB88-vdW forces in one displaced cell for Γ phonons, 8 runs (12 atoms, 4×4×4 k-mesh): 62 s to 2.7 min each on 16 vCPUs, summing to 14 min."]}}